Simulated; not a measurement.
{"formula": "HfTaMoIr", "space_group": "F-43m", "property": "plasma frequency and Fermi velocity", "method": {"name": "r²SCAN", "program": "The DFT code and BoltzTraP2 26.3.1", "known_error": "In our tests on 28 metals, its plasma frequencies missed the measured ones by 13% in the median and were mostly too high, most of all in the magnets Fe and FeSn, at 1.7 and 2.6 times the measured."}, "notes": ["BoltzTraP2 interpolated the bands from 1661 irreducible k-points. The sums over the Fermi surface are at 300 K, without spin–orbit coupling. The plasma frequency is Drude's, unscreened. All electrons are taken to have one mean free path λ, which isn't calculated. Correlations that make electrons heavier are left out."], "structure": {"cell": {"a": 6.453}, "sites": [["Hf", "4a", 0, 0, 0], ["Ta", "4b", 0.5, 0.5, 0.5], ["Mo", "4c", 0.25, 0.25, 0.25], ["Ir", "4d", 0.75, 0.75, 0.75]], "relaxed_in": "r²SCAN", "starting_structure": "a calculated one from the Alexandria database"}, "values": {"plasma_frequency_eV": 3.15, "rms_fermi_velocity_1e5_m_per_s": 5.75, "resistivity_times_mean_free_path_1e-16_ohm_m2": 30.3}, "ground_state": {"method": "r²SCAN", "program": "dft", "energy_above_hull_meV_per_atom": 23, "magnetic_order": "none"}, "notes_on_the_results": {"notes": ["On their own k-mesh, these sums have 0.19 states per eV and atom at the Fermi level."]}, "run_times": {"this_property": ["r²SCAN single point with band energies, 8 runs (4 atoms, 9×9×9 k-mesh): from 8 s (bands at 47 k-points) to 22 s (bands at 320 k-points) on 4 vCPUs (AMD EPYC), summing to 2.2 min.", "r²SCAN single point with band energies (4 atoms, 9×9×9 k-mesh, bands at 1,661 k-points): 13 s on 16 vCPUs (AMD EPYC).", "BoltzTraP2, band interpolation and Boltzmann transport, 5 runs (4 atoms, 4 bands): from 5 s (47 irreducible k-points) to 44 s (1,661 irreducible k-points) on 4 vCPUs (AMD EPYC), summing to 81 s.", "Together these used 18 vCPU-minutes."]}}